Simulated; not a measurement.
{"formula": "Ag7AsS6", "space_group": "P2_13", "property": "the band gap in LAK, TASK, mTASK or HLE17, semilocal stand-ins for a hybrid", "method": {"name": "a meta-GGA made for gaps, starting from the crystal as relaxed in r²SCAN", "program": "VASP 6.6.1", "settings": {"functional": "TASK"}, "run_in": "TASK", "in_general": "Each meta-GGA is self-consistent on the ground state's structure and magnetic order, without spin–orbit coupling. Against measured gaps, our mean signed errors for s–p semiconductors and for insulators over 4.5 eV were: TASK +0.1 and −0.5 eV, mTASK +0.4 and +0.5, LAK −0.2 and −2.4, HLE17 −0.3 and −1.7, and r²SCAN −0.6 and −2.5. All were low for oxides with empty d shells, and TASK averaged −0.7 in oxides and fluorides. VASP gives the levels, and our own scripts find the band edges. Any check in GPAW calls Libxc through a wrapper of our own for LAK and HLE17, and makes some of its PAW files afresh."}, "structure": {"cell": {"a": 10.51}, "sites": [["Ag", "4a", 0.349, 0.349, 0.349], ["Ag", "12b", 0.0126, 0.2792, 0.0097], ["Ag", "12b", 0.0742, 0.8998, 0.7353], ["As", "4a", 0.7482, 0.7482, 0.7482], ["S", "4a", 0.217, 0.217, 0.217], ["S", "4a", 0.4819, 0.4819, 0.4819], ["S", "4a", 0.8691, 0.8691, 0.8691], ["S", "12b", 0.1294, 0.1219, 0.8631]], "relaxed_in": "r²SCAN", "starting_structure": "a measured one from the Crystallography Open Database"}, "values": {"band_gap_in_TASK_in_eV": 1.25, "excess_of_the_least_direct_gap_over_the_band_gap_in_TASK_in_eV": 0}, "notes_on_the_results": {"notes": ["Band gap in TASK, by VASP, on the structure that r²SCAN gave: 1.25 eV, direct, at Γ.", "Band gap in r²SCAN itself, by our DFT code in the ground state: 0.83 eV, direct, at Γ."]}, "run_times": {"this_calculation": ["VASP, TASK ground state and band-edge search (56 atoms, 3×3×3 k-mesh): 1.8 h on 16 vCPUs (AMD EPYC)."]}}